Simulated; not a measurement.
{"formula": "Nd2(C3H2O6)3·6H2O", "space_group": "R32", "property": "band gap", "method": {"name": "HSE06, without phonons or spin–orbit coupling", "program": "our DFT code"}, "notes": ["HSE06's band edges were sought on its k-mesh, at points where the ground state's bands lie at or near their edges, and where its own levels pointed to a narrower gap. So a place that symmetry doesn't fix is usually taken from those bands, and is only rough.", "Real 4f levels can lie within the gap, and absorb light below it.", "Coordinates of k are in the reciprocal axes of the conventional cell.", "The remaining notes are on the crystal's structure and ground state.", "Nd is calculated as trivalent, with its 4f electrons held in the core, so their moment and levels are left out. Its PAW file is pslibrary's, regenerated with an added f projector that was set by agreement with VASP."], "structure": {"cell": {"a": 9.672, "c": 20.684}, "sites": [["Nd", "6c", 0, 0, 0.2307], ["H", "18f", 0.0261, 0.8333, 0.6457], ["H", "18f", 0.089, 0.8424, 0.873], ["H", "18f", 0.0706, 0.5682, 0.7875], ["C", "9d", 0.4637, 0, 0], ["C", "18f", 0.0215, 0.3095, 0.3929], ["O", "18f", 0.0112, 0.8289, 0.1477], ["O", "18f", 0.0362, 0.2727, 0.7608], ["O", "18f", 0.0578, 0.4912, 0.2661], ["O", "18f", 0.0561, 0.8566, 0.3191]], "relaxed_in": "r²SCAN+rVV10", "starting_structure": "a measured one from the Crystallography Open Database"}, "values": {"band_gap_eV": 5.84, "gap_type": "indirect, but nearly direct", "valence_top_at": "near k = (0.05, 0, 1.33)", "conduction_bottom_at": "near k = (0.36, 0.36, 0)", "least_direct_gap_eV": 5.85, "least_direct_gap_at": "near k = (0.05, 0, 1.33)"}, "ground_state": {"method": "r²SCAN+rVV10", "program": "our DFT code", "energy_above_hull_meV_per_atom": 69, "band_gap_eV": 4.54, "magnetic_order_without_4f_moments": "none"}, "notes_on_the_results": {"on_the_method": {"known_error": "In our tests on crystals other than halides to which it gave 4 to 6 eV, HSE06 missed 14 measured band gaps by 0.4 eV on average, nearly always too narrow, and 28 edges of absorption by as much, either way."}}, "run_times": {"this_property": ["Our DFT code, HSE06 single point with band energies (53 atoms, 16 k-points, bands at 4 k-points): 4.8 min on 16 vCPUs (AMD EPYC)."]}}